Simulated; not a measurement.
{"formula": "GeSe2", "space_group": "P2_1/c", "property": "point defect", "of": {"defect": "interstitial Se"}, "method": {"name": "HSE06 supercell at one k-point, with the atoms relaxed from where r²SCAN+rVV10 left them after a search in PBEsol, and corrected for its size, with r²SCAN+rVV10's changes of energy in a larger supercell of 192 atoms", "program": "VASP 6.6.1, with our DFT code for the band gap and the permittivities, and pydefect 0.10.1 for the correction", "known_error": "This sort of defect wasn't checked systematically, but donors' levels deeper than 0.1 eV were 0.3 eV from measured ones on average, and anion vacancies' 0.5 eV; those tests had no larger supercell and no relaxation in the hybrid."}, "notes": ["Charges from +2 to −2 were calculated, in a supercell of 96 atoms whose images lie 13.7 Å apart. There, at one mean-value k-point, away from Γ, VASP relaxed 104 defect structures with PBEsol, and then, with r²SCAN+rVV10, the best at each charge that the defect held. A relaxation stops, often at its first step in the second functional, once it is predicted to gain under 4 meV more in the first or 8 meV in the second, and that gain is counted. One that runs out of steps may have up to 50 meV left. The size correction (after Kumagai and Oba) uses a static permittivity of 5.4 to 9.5 by axis.", "Each charge's spin was chosen in PBEsol, at a k-point that splits degenerate levels, so a higher one may be the true one. Only its likeliest places were calculated, so a lower one may have been missed. Only the nearest neighbours are listed, so longer bonds may be left out.", "The remaining notes are on the crystal's structure and ground state.", "A real form can lie above another if it is made at high pressure or temperature. DFT can also misrank two forms, as r²SCAN puts rutile above anatase, and hcp Co above bcc.", "The gap in r²SCAN+rVV10 is typically 20 to 30% too narrow, by our tests."], "caution": "Some of these results are doubtful; see the notes after them.", "values": {"host_band_gap_eV": 2.52, "stable_charges": [2, 0], "transition_levels": [{"charges": "+2/0", "above_valence_band_eV": 0.28, "below_conduction_band_eV": 2.23}]}, "structure": {"cell": {"a": 7.035, "b": 16.937, "c": 11.844, "beta": 90.84}, "sites": [["Ge", "4e", 0.1708, 0.1492, 0.2772], ["Ge", "4e", 0.1592, 0.5005, 0.2994], ["Ge", "4e", 0.342, 0.1537, 0.7216], ["Ge", "4e", 0.326, 0.6903, 0.2269], ["Se", "4e", 0.0824, 0.6605, 0.0948], ["Se", "4e", 0.1585, 0.2449, 0.1334], ["Se", "4e", 0.174, 0.0223, 0.1927], ["Se", "4e", 0.2296, 0.116, 0.9019], ["Se", "4e", 0.2774, 0.0358, 0.6195], ["Se", "4e", 0.326, 0.6775, 0.791], ["Se", "4e", 0.3278, 0.6071, 0.3863], ["Se", "4e", 0.4259, 0.1705, 0.4034]], "relaxed_in": "r²SCAN+rVV10", "starting_structure": "a calculated one from the Materials Project"}, "ground_state": {"method": "r²SCAN+rVV10", "program": "our DFT code", "energy_above_hull_meV_per_atom": 9, "magnetic_order": "none"}, "notes_on_the_results": {"notes": ["VASP then relaxed the perfect cell and five of the defect's structures in HSE06, on the same lattice but without dispersion forces. The perfect cell's atoms moved by up to 0.03 Å, which gained 0.13 eV, and the defect's structures were given the same moves beforehand. The valence-band top is the perfect cell's highest level, moved by r²SCAN's step from its k-point to the true top. The gap of 2.52 eV is HSE06's by our DFT code on r²SCAN's structure, plus the 0.08 eV by which relaxing widened it at the cell's k-point.", "With r²SCAN+rVV10, VASP also relaxed the states that are stable or nearly so in a larger supercell, of 192 atoms whose images lie 18.3 Å apart, and corrected them likewise. That changed their energies by −0.02 eV at +2, −0.01 eV at +1, −0.03 eV at 0, −0.09 eV at −1 and +0.02 eV at −2. HSE06 wasn't run in that cell, and its energies at those charges are given the same changes.", "As the Fermi level rises through the gap, the defect's charge goes from +2 to 0. (+2/0) lies 0.28 eV above the valence-band top and 2.23 eV below the conduction-band bottom. It takes more than one electron at once (negative U), and there the charge +1 lies 0.13 eV higher. No negative state was found to be stable in the gap (though the crossing (0/−2) lies only 0.09 eV inside the conduction band).", "Counting from the valence-band top, the study from r²SCAN+rVV10's energies, in HSE06's gap of 2.44 eV on r²SCAN's structure, has (+2/0) at 0.28 eV; (0/−2) at 2.40 eV.", "At a charge of 0, it has 1 Se at 2.31 Å and 1 Ge at 2.37 Å, and one Se atom has moved 1.0 Å away from it. At a charge of +2, it has 4 Se at 2.64 to 2.66 Å.", "At a charge of −2 it can rearrange, but the best such structure that was found misses being stable by 0.17 eV where it comes nearest: it has 2 Se at 2.35 to 2.45 Å, and 2 Se atoms have moved 1.1 to 1.3 Å off their sites.", "The defect's own relaxation in HSE06 gained 0.03 eV at +2, 0.07 eV at +1, 0.04 eV at 0, 0.03 eV at −1 and 0.04 eV at −2.", "The following capture's numbers are only for information, and aren't settled, since one of its two states isn't counted as stable. At a charge of +2 the defect can capture an electron from the conduction-band bottom, which frees 2.11 eV. The atoms then rearrange, by 30.8 amu^½ Å in mass-weighted distance, and give 0.77 eV to phonons, so the emission peaks at 1.34 eV. Of that relaxation, 0.06 eV is the correction for the cell's size, mostly for the ions' polarisation beyond it. The motion and its forces are only those within the cell. An atom moves by 1.5 Å or more, so that distance is too long if a like site lies nearer. By the forces that set off that motion, the phonons' mean energy is 15 meV, and so the Huang–Rhys factor is 51. That makes the band 0.25 eV wide at half its height in the cold, and 0.48 eV at 300 K. The two states' parabolas cross 0.58 eV up, which is the classical barrier to capture without light. Any error in HSE06's gap passes into these energies. This capture is at the level (+2/+1), 0.41 eV above the valence-band top and 2.11 eV below the conduction-band bottom. That isn't among the levels above, since the state at a charge of +1 misses being stable by 0.13 eV where it comes nearest. In that state, with one unpaired electron and 73% of the atoms' spin on three Se, it has 1 Se at 2.27 Å and 1 Ge at 2.43 Å, and one Se atom has moved 1.1 Å away from it.", "At a charge of −2 at least one starting structure didn't settle, or rearranged the whole cell, and is left out. That near the valence-band top, and at so high a charge, (+2/0) may not lie in the gap at all, given the error of the correction for the cell's size. Not every starting structure settled in the search for a distortion that traps a hole at a charge of −2, so a lower state at a charge of −1 may have been missed.", "HSE06 often makes so wide a gap too narrow, by a few tenths of an eV or, in the widest, by over 2 eV, so levels may lie further from one edge or both than is given, and one just inside the true gap may be missed.", "The remaining notes are on the crystal's structure and ground state.", "The crystal lies 9 meV per atom above another structure of this formula, one from the Materials Project in space group I-42d, whose strongest bonds, judged by their lengths, form a three-dimensional network."]}, "run_times": {"this_property": ["Our DFT code, r²SCAN single point (48 atoms, 8 k-points): 43 s on 4 vCPUs (AMD EPYC 9R45).", "Our DFT code, r²SCAN single point (48 atoms, 36 k-points): 36 s on 16 vCPUs (AMD EPYC).", "Our DFT code, r²SCAN single point with band energies, 4 runs (48 atoms): from 37 s (8 k-points, bands at 10 k-points) to 62 s (8 k-points, bands at 27 k-points) on 16 vCPUs (Intel Xeon), summing to 3.1 min.", "Our DFT code, HSE06 single point with band energies (48 atoms, 4 k-points, bands at 2 k-points): 50 min on 32 vCPUs (AMD EPYC).", "Our DFT code, r²SCAN DFPT Γ-point phonons, permittivity and Born charges with their ground state (48 atoms, 12 k-points, 30-point k-mesh for the density and further k-points of its own for the field's response): 30 min on 16 vCPUs (Intel Xeon).", "pydefect, finite-size charge corrections, 92 runs: 2 to 7 s each on 4 vCPUs, summing to 3.5 min.", "Its runs, timed or not, include those on the perfect crystal, and the semilocal search for the defect's structures."]}}